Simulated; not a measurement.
{"film": "amorphous In–Ge oxide (In:Ge = 5:1)", "defect": "one added H", "series": "Added H atoms in amorphous In–Ge oxide (In:Ge = 5:1), from site to site", "method": "Plane-wave PAW DFT in our DFT code, at the one k-point (¼, ¼, ¼) and at the film's own fixed lattice. r²SCAN found the structures, with the middle of a smooth cutoff at 330 eV in the searches and then at 540 eV. HSE06, DD-PBE0 and HISS are single points at those structures, at 510 eV. DD-PBE0 has 1/ε∞ = 0.26 of exact exchange, by the film's calculated ε∞, and HISS is a double range-separated hybrid. An even number of electrons was relaxed without spin, and then tested for a lower magnetic state in r²SCAN, but in the hybrids only at saddles with a narrow gap. \"HSE06, relaxed\" is no single point, but has each structure converged again in HSE06. At each charge DFT relaxed starting structures about the site, and for a full shell that stayed there a learned potential proposed more. The lowest form at the site was taken, which needn't be the lowest in the cell. Where hops were searched, it then settled, step by step, into any lower minimum that it reaches with its electrons kept, either over less than 0.2 eV or, if that minimum is no hop away, by a way no higher than its lowest hop. Values are for the settled form unless they say otherwise. H was searched throughout one sphere, of radius 3.5 Å about an O, so its forms lie at different places. At +1 it's a hydroxyl. At −1 it was searched as H⁻ on metal, and separately as a hydroxyl beside two electrons that metals trap within 4.2 Å of the H, and a level takes the lower of those in each method unless it says otherwise. That second search mostly began by drawing two metals together as the O between them made way, or by making room for a lone pair on any Sn, Sb or Ge. It had no learned potential, hops or settling, so how fast its form arises is unknown, and charge 0 wasn't started from it. A formation energy has the Fermi level at the conduction edge, counts O from ½O₂ and H from ½H₂ at rest, and has Kumagai and Oba's correction for a charge's images. A level (q/q′) is the Fermi level at which those charges tie. Levels are counted from the same method's conduction edge in the perfect cell, with its atoms at rest, so a negative one is in the gap and a positive one in the band. That edge is at Γ, from a 2×2×2 mesh. Electrons that spread over more than a quarter of the atoms are the band's, and give no value. Atoms' shares and charges, lengths and harmonic wavenumbers are r²SCAN's. A free energy adds the ideal gas and three modes for each atom that comes or goes, and no other change in the film's vibrations or edges. To see whether the glass itself had relaxed, each full shell's form was undone, with any missing O put back in the best of up to 25 holes. A form one hop away wasn't, and may include such a gain. It's the end of one of the lowest few hops, and others may end lower. A metal counts as bonded to O and to H within 2.65 and 2.45 Å for In and 2.35 and 2.1 Å for Ge. A bond to O is broken or made if it passes that by 0.15 Å on both sides. Coordinates are in Å from the O, the vacant site, the H or the middle of two H.", "film's_making": "The film is modelled by 6 cubic and periodic cells of 155 atoms, with no surface and no hydrogen of their own. They're fully oxidised (In at +3, Ge at +4), so no cation dopes them, and they have no carriers. A learned potential cooled each from a melt, at 30 K/ps from 1,900 to 700 K, at no pressure. Its cations began mixed at random, and cells so small can't show whether they would separate. 1 more of this film's cells was dropped for beginning to crystallise. r²SCAN relaxed the cells to zero pressure, though a cube keeps a shear stress, mostly of 1 to 2 GPa, and aged them: it put a vacancy (neutral, and +2) or a proton at each O, or a hydride beside each metal atom, relaxed, undid that and relaxed again, and kept forms that were over 0.04 eV lower with no O–O or metal–metal bond. A wider search can still find lower ones. A sputtered or ALD film isn't made so, and its structure may differ.", "known_errors": "A random sample of defects was repeated, across some tens of amorphous oxides of In or Sn with various other cations. At the same structures, 34 r²SCAN levels differed in VASP by 0.03 eV, and 70 formation energies by 0.05 (root mean squares; 2 and 4% of the gap). From each method's conduction edge, 136 levels lay on average 0.53 eV higher in r²SCAN than in the RPA with G₀W₀'s edge, and 0.38 higher in HSE06 (20 and 14% of G₀W₀'s gap). DD-PBE0's and HISS's differed from the RPA's by 2 and 4% of it (root mean squares), though their gaps are 19 and 23% wider. None of those was a one-electron level, or that of a hydroxyl's own search. At 16 sites in ten oxides with other cations than In, Ga and Zn, about 50% more starts were added to r²SCAN's search for a hydroxyl at −1. Fourteen kept their energy within 0.05 eV. One came out 0.09 eV higher, and one 0.74 lower, which lowers its level by about a third of r²SCAN's gap. The following tests are of the same methods in amorphous In–Ga–Zn oxides. At 34 sites r²SCAN's search was repeated with twice the effort and another seed. Of their 60 forms, 49 kept their energy within 0.05 eV. Seven came out lower, by up to 0.4 eV (about 30% of r²SCAN's gap), and four higher, by up to 0.75. Forms in five compositions were relaxed again in cells eight times as large, in r²SCAN at the lower cutoff and with no new search. Some bare vacancies then gave their electrons to the band, and fell by 0.4 to 1.5 eV (30% of r²SCAN's gap or more), so the small cell can hold forms that a film wouldn't. They were all three neutral ones whose filled level lay within 0.3 eV of the conduction edge, three of 13 from there to 0.7, and seven of nine at +1 within 0.6, but none of 13 deeper forms. With electrons kept at the defect, 39 levels moved by 0.05 eV (root mean square; 4% of that gap), and 81 formation energies by 0.06, but 20 others, in which more than five atoms move over 0.5 Å, by 0.18 (15%). Those tests were made before the hydroxyl was searched at −1. With about twice the starts its energy stayed within 0.05 eV at 17 of 24 sites, fell at six, by up to 0.3 eV (about 25% of r²SCAN's gap), and rose at one, by 0.4. A site then also starts from the whole cell's other minima, which lowered about one in eight, by a median of 0.3 eV and up to 1.2. Others may be missed by as much. In cells eight times as large, 20 forms with two electrons trapped beside one H were relaxed again too. Five of the nine whose filled level lay over r²SCAN's conduction edge or within 0.3 eV of it gave them to the band, but none of 11 deeper ones. With their electrons kept, their levels moved by 0.05 eV (root mean square; 3% of r²SCAN's gap). With the hydroxyl, 13 r²SCAN levels differed in VASP by 0.02 eV (2% of the gap), and 11 lay on average 0.57 eV over the RPA's, HSE06's 0.36 over, DD-PBE0's 0.04 under and HISS's 0.06 over (19, 12, 1 and 2% of G₀W₀'s gap). The correction for images puts its whole charge at the H, which by a model of two point charges lowers its level by about 0.02 eV.", "lab_check": "Nothing that this method gives for defects in this film has been checked against measurements. Against six measured amorphous oxides with Sn or Mg, HSE06's gaps were on average 31% too narrow, and HISS's and DD-PBE0's 12 and 15% off (root mean squares). What follows is of the same method in oxides of In, Ga and Zn alone. We found no measured thermodynamic level or formation energy of this defect in an amorphous film, so those and their trends with composition are unchecked. r²SCAN and HSE06 make H a shallow donor in crystalline ZnO, In₂O₃ and β-Ga₂O₃, as H or muonium is observed to be, while DD-PBE0 and HISS put its (+1/−1) level 0.3 eV under β-Ga₂O₃'s conduction edge. In dense amorphous InGaZnO₄ each method makes the lowest H⁺ stabler than the lowest H⁻ up to the conduction edge, in all eight cells, and in HSE06 no neutral atom was stable at any of 58 sites, as measured carriers and muons imply. A hydroxyl beside two trapped electrons, which was searched after that check, is stabler than the cell's lowest H⁺ at the edge in one of them in DD-PBE0 and HISS, and in none in r²SCAN or HSE06. With no bar set, H⁻'s filled level there (at the 50 or so sites where it stood out from the valence band) was on average 27% shallower in HSE06 than a measured state that grows with H but may be OH's, and 3 to 6% deeper in HISS and DD-PBE0. Five of hydrogen's harmonic wavenumbers in crystalline ZnO and In₂O₃ were 5.3% from measured ones in r²SCAN (root mean square, with the stretches' anharmonicity taken out), which just misses our bar of 5%. HSE06's gap of amorphous InGaZnO₄ is 21% under measured ones, and DD-PBE0's and HISS's are 8 to 9% over.", "cell": {"atoms": "In50 Ge10 O95", "side_Å": 12.62, "film's_density_g/cm³": 6.45}, "site": "cell 1, site 65, an O that was chosen at random, apart from its cell's others", "cell's_gap_eV": {"r²SCAN": 1.35, "HSE06": 2.33, "DD-PBE0": 3.12, "HISS": 3.3, "HSE06, relaxed": 2.38}, "calculated_static_permittivity_in_the_correction": 15.0, "charges": [{"charge": "+1", "starting_structures": "55, of which 7 went to another place or bonding", "hydrogen_is": "a hydroxyl", "hydrogen": [{"nearest_O_Å": 0.989, "next_O_Å": 1.84, "between_those_O_Å": 2.83, "nearest_O's_metals": "In at 2.15 Å (5 O), In at 2.22 Å (6 O), In at 2.47 Å (6 O)", "Bader_charge_e": 0.6}], "from_the_chosen_site_Å": 2.5, "film's_change": {"furthest_move": "O by 0.59 Å", "move_over_0.5_Å": "1 O", "bonds_broken": "1 In–O and 1 Ge–O", "bonds_made": "1 In–O"}, "atoms_within_3.5_Å_xyz": "H 0.00 0.00 0.00; O -0.13 -0.19 0.96; O 0.20 0.32 -1.80; O -0.96 2.24 -0.34; In -1.45 -1.97 1.08; In 1.62 -0.92 1.99; In 0.11 -1.87 -1.98; In 1.21 2.33 -0.80; In -0.68 2.06 1.84; O 0.32 -2.85 0.05; O -1.92 -1.86 -1.35; In -1.69 1.42 -2.20; O 2.86 1.00 -0.91; O 1.35 2.57 1.33", "H's_wavenumbers_cm⁻¹": [3270, 1090, 936], "formation_energy_eV": {"r²SCAN": -1.02, "HSE06": -0.87, "DD-PBE0": -0.55, "HISS": -0.58, "HSE06, relaxed": -0.85}, "of_which_the_images'_correction_in_r²SCAN_eV": 0.1, "to_add_for_a_free_energy_eV": {"for its H, against 0.05 bar of H₂": {"100 °C": 0.45, "250 °C": 0.57}}}, {"charge": "0", "searched_without": "any start from the hydroxyl beside trapped electrons, which with one electron may be a form too, and the lowest", "starting_structures": "2, of which 2 gave electrons to the conduction band", "no_form": "r²SCAN found none here, and the hybrids weren't tried."}, {"charge": "−1", "searched_as": "H⁻ on metal", "starting_structures": "45, of which 2 went to another place or bonding and 16 gave electrons to the conduction band", "hydrogen_is": "H on metal", "hydrogen": [{"nearest_O_Å": 2.555, "its_metals": "In at 1.85 Å (4 O), In at 1.98 Å (5 O)", "Bader_charge_e": -0.44}], "from_the_chosen_site_Å": 3.21, "film's_change": {"furthest_move": "O by 1.57 Å", "move_over_0.5_Å": "2 O", "bonds_broken": "3 In–O", "bonds_made": "3 In–O"}, "atoms_within_3.5_Å_xyz": "H 0.00 0.00 0.00; In 0.65 -1.29 -1.15; In 0.18 1.88 0.59; O -1.14 -2.23 -0.48; O 1.50 0.77 1.94; O 0.60 2.21 -1.46; O 0.11 -1.48 2.58; O 2.64 -0.51 -1.40; O -1.80 2.52 0.06; In -1.59 -2.23 1.58; O 0.42 -0.52 -3.15; In 2.17 -1.27 2.05; O -0.75 2.03 2.55", "H's_wavenumbers_cm⁻¹": [1517, 790, 560], "highest_filled_Kohn–Sham_level_with_over_8%_on_H,_where_near_or_over_the_valence_edge_eV": {"r²SCAN": -0.96, "HSE06": -1.78, "DD-PBE0": -2.55, "HISS": -2.61, "HSE06, relaxed": -1.79}, "formation_energy_eV": {"r²SCAN": 1.63, "HSE06": 1.54, "DD-PBE0": 1.19, "HISS": 1.19, "HSE06, relaxed": 1.5}, "of_which_the_images'_correction_in_r²SCAN_eV": 0.07, "to_add_for_a_free_energy_eV": {"for its H, against 0.05 bar of H₂": {"100 °C": 0.29}}}, {"charge": "−1", "searched_as": "a hydroxyl beside two trapped electrons", "starting_structures": "91, of which 8 went to another place or bonding, 55 gave electrons to the conduction band and 1 trapped their charge elsewhere in the film. The structure given was relaxed from a minimum of another search in this cell", "hydrogen_is": "a hydroxyl", "hydrogen": [{"nearest_O_Å": 1.034, "next_O_Å": 1.44, "between_those_O_Å": 2.45, "nearest_O's_metals": "Ge at 1.81 Å (5 O), In at 2.30 Å (6 O)", "Bader_charge_e": 0.63}], "trapped_electrons": {"of_the_highest_filled_level": "In with 3 O has 20% (and gains 0.63 e), In with 5 O has 16% (and gains 0.45 e)", "closest_of_those_metals": "In–In at 2.61 Å, against 3.97 in the perfect film"}, "from_the_chosen_site_Å": 3.05, "film's_change": {"furthest_move": "In by 2.41 Å", "move_over_0.5_Å": "3 In and 4 O", "bonds_broken": "9 In–O", "bonds_made": "4 In–O"}, "atoms_within_3.5_Å_xyz": "H 0.00 0.00 0.00; O -0.39 0.76 0.59; O 0.78 -1.09 -0.52; Ge 0.93 1.99 0.48; In 0.35 -2.12 1.40; O 0.49 2.50 -1.26; O 2.55 1.41 -0.14; O -1.83 -1.44 1.78; In -2.49 0.60 1.50; In 2.70 -0.60 -1.11; In 0.34 -1.70 -2.58; O 1.64 1.61 2.14; In -2.42 -2.28 -0.23; O -1.74 -1.97 -2.28; In -1.59 2.73 -1.47; O -0.74 -3.41 0.17", "H's_wavenumbers_cm⁻¹": [2381, 1370, 976], "trapped_electrons'_Kohn–Sham_level_eV": {"r²SCAN": -0.17, "HSE06": -0.71, "DD-PBE0": -1.43, "HISS": -1.25, "HSE06, relaxed": -0.88}, "formation_energy_eV": {"r²SCAN": 1.13, "HSE06": 0.61, "DD-PBE0": 0.27, "HISS": 0.1, "HSE06, relaxed": 0.55}, "of_which_the_images'_correction_in_r²SCAN_eV": 0.07, "relaxed_at_+1,_in_r²SCAN_at_the_lower_cutoff": {"over_the_form_given_at_+1_eV": 1.53, "film's_furthest_atom_from_its_first_place_Å": 1.95}}], "level_(+1/−1)_from_the_conduction_edge_eV": {"r²SCAN": 1.07, "HSE06": 0.74, "DD-PBE0": 0.41, "HISS": 0.34, "HSE06, relaxed": 0.7}, "that_level_with_each_form_at_−1_eV": {"searched as H⁻ on metal": {"r²SCAN": 1.32, "HSE06": 1.21, "DD-PBE0": 0.87, "HISS": 0.88, "HSE06, relaxed": 1.18}, "searched as a hydroxyl beside two trapped electrons": {"r²SCAN": 1.07, "HSE06": 0.74, "DD-PBE0": 0.41, "HISS": 0.34, "HSE06, relaxed": 0.7}}, "stable_charge_at_the_conduction_edge,_before_any_hop": {"r²SCAN": "+1", "HSE06": "+1", "DD-PBE0": "+1", "HISS": "+1", "HSE06, relaxed": "+1"}, "those_methods_agree_on_it": true, "notes": ["In the first form at −1, the film doesn't go back once the defect is undone, but in r²SCAN stays 0.37 eV over where it began.", "In the second form at −1, in r²SCAN, the highest filled level lies over the conduction edge or within 0.3 eV of it, so in a larger cell the band may take its electrons.", "In the second form at −1, the film doesn't go back once the defect is undone, but in r²SCAN stays 0.74 eV over where it began."], "note_on_the_runs": "A run of rough relaxations has up to four, with the time of all and the steps of the longest.", "run_times": ["rough r²SCAN relaxations of a search, in our DFT code, 57 runs (155 to 156 atoms): 109 to 1,894 s each on 4 vCPUs (AMD EPYC, Intel Xeon).", "relaxations with a learned potential, and not DFT, 2 runs (156 atoms): 8 to 10 s each on one shared H100.", "r²SCAN relaxation and single point, in our DFT code, 7 runs (155 to 156 atoms): 135 to 572 s each on 8 vCPUs (AMD EPYC, Intel Xeon).", "single points in HSE06, DD-PBE0, HISS, with the search for lower states, in our DFT code, 4 runs (155 to 156 atoms): 37 to 54 s each on one H100.", "HSE06 relaxation and single point, in our DFT code, 4 runs (155 to 156 atoms): 20 to 33 s each on one H100.", "r²SCAN force constants by finite differences, in our DFT code, 3 runs (156 atoms): 285 to 674 s each on 8 vCPUs (AMD EPYC, Intel Xeon).", "the molecule H₂ in each method, in our DFT code (2 atoms): 46 s on one H200.", "single points in r²SCAN, HSE06, DD-PBE0, HISS, with the search for lower states, in our DFT code (155 atoms): 102 s on one H100.", "single points in HSE06, with the search for lower states, in our DFT code (155 atoms): 1,485 s on 32 vCPUs (Intel Xeon)."]}